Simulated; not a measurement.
{"material": "amorphous SiO₂/largely crystalline HfO₂ with an oxide layer of 75% Sm and 25% Zr", "family": "dipole layers between amorphous silica and largely crystalline hafnia", "design": {"dopant": "Zr", "codopant": "Sm", "share": 75}, "added_cations_1e14_per_cm2": {"Sm": 5.44, "Zr": 1.81}, "method": "Learned potentials made this structure. NEP89 quenched the two films, and PET-MAD relaxed them, and then, with every mass set to 25 u, melted the middle of the stack at 5000 K, held it at 3200 K for 4.5 ps, cooled it to 1400 K in 9 ps and then to 100 K, and relaxed it. r²SCAN in our DFT code at 500 eV (PAW, Γ point, dipole correction) then relaxed it for up to 12 steps, towards 0.12 eV/Å. Atoms tagged 0 stayed where the potentials put them, and those tagged 2 moved as one body. The undoped stacks' and crystalline oxides' values were calculated beforehand in our DFT code, with the same PAW files. A threshold shift is the vacuum step of a blank, which is the same stack with a layer of HfO₂, less this stack's. The learned potential is poor for open 4f shells, so it melted Y in place of Sm, and only the DFT relaxation tells the two apart. There Sm is trivalent, with its 4f electrons held in the core, so their levels are left out of the gap.", "check_against_measurements": "This method missed its check: for six elements, differences between mean shifts were 0.32 V off, where 0.25 was allowed and predicting no change gives 0.44. That supports a large change's direction, and not its size. The other quantities are unchecked. No measured shift was compared for Sm. No measured shift was compared for Zr.", "limits": "There is no silicon channel, gate metal or fixed charge, and the layer was put at the interface by hand. The potentials have no explicit long-range electrostatics. PET-MAD's energies favour large dipoles more than r²SCAN's do, so it probably exaggerates differences between layers. The slab's free faces can set its gap. The melt's height is fixed by an assumed volume for each oxide, which the added thickness mostly repeats.", "note": "This is one small glass. Its step scatters from glass to glass by 0.6 to 1.2 V, depending on the layer, so only the mean of many is a prediction. A state's shares are as our DFT code divides it among the atoms, and another division would give other shares.", "caution": "Some of these results are doubtful; see the notes after them.", "zero_of_the_shifts": "The blank only adds HfO₂ to HfO₂, which should shift nothing, yet its vacuum step lies 0.26 ± 0.05 V from that of the stack with no layer, for an unknown cause. So the zero of these shifts is unsure by about that much, and those from the blank were mostly more negative than the measured ones.", "threshold_shift_of_all_cells_V": {"mean": -0.406, "standard_error": 0.067, "cells": 128, "mean_from_the_stack_with_no_layer": -0.142}, "r2SCAN": {"vacuum_step_hafnia_less_silica_eV": -0.411, "slab_gap_eV": 3.935, "highest_filled_state_shares": {"O": 0.95, "Si": 0.0, "Hf": 0.05, "Sm": 0.0, "Zr": 0.0}, "lowest_empty_state_shares": {"O": 0.52, "Si": 0.04, "Hf": 0.12, "Sm": 0.16, "Zr": 0.17}, "threshold_shift_V": -0.818, "largest_force_left_eV_per_angstrom": 0.09, "dopants": {"Sm": {"effective_coordination_number": 5.78, "oxygen_bond_angstrom": 2.358, "share_of_its_oxygens_on_Si": 0.41, "share_of_its_oxygens_on_Hf": 0.59}, "Zr": {"effective_coordination_number": 4.89, "oxygen_bond_angstrom": 2.043, "share_of_its_oxygens_on_Si": 0.18, "share_of_its_oxygens_on_Hf": 0.73}}, "Si_O_Si_bridges": 43, "oxygens_on_one_Si": 10, "O_O_bonds": 0}, "structure_from_the_learned_potentials": {"cell_angstrom": [10.5, 10.5, 29.0], "elements": "O Si O O Si Si O O O O O Si O Si O Si O O Si O O O O Si Si O Si O Si O Si O O O Si Si O O Si O O O Si O Si O Si Si Si O O O Si Si O O O Si O O O O O O O Si O O O O O O O O O Hf Hf O O O O O O O O Hf O O O O O O O Hf O O O O O O Hf Hf O O O O Hf O Hf Hf O O O Hf Hf O O O O Hf O O O Hf O Hf O O O Hf Hf Hf O Hf O Hf O Hf Hf Hf Hf O O Hf Sm Sm O Sm O O Sm Zr O O O O O Sm O O Zr O O Sm O", "tags": "100000110010011000101101101111001010101110010001001100001110001000001010212211122222122112221212211112211111122111121221112122222222221111221111111111111111111111111", "positions_angstrom": [[8.227, 9.524, 9.706], [5.124, 1.172, 6.283], [5.323, 3.706, 8.621], [8.865, 1.651, 5.986], [7.66, 2.62, 6.505], [10.136, 1.412, 6.956], [8.429, 1.258, 12.066], [4.216, 0.297, 10.4], [8.237, 4.099, 6.252], [4.528, 6.225, 8.627], [0.217, 8.011, 12.492], [8.641, 9.618, 8.113], [7.549, 8.554, 5.261], [4.716, 0.013, 11.96], [2.125, 2.111, 11.496], [0.167, 6.698, 8.647], [8.772, 8.165, 7.411], [3.753, 8.69, 9.088], [3.068, 10.1, 9.486], [9.89, 0.076, 7.834], [0.665, 3.832, 10.22], [4.876, 1.396, 12.76], [0.75, 8.021, 7.851], [9.713, 7.141, 11.618], [1.059, 0.832, 11.198], [2.434, 0.303, 8.147], [7.16, 8.804, 10.722], [8.138, 7.935, 11.776], [2.1, 3.716, 10.926], [3.243, 4.101, 9.885], [5.025, 7.752, 8.671], [9.002, 6.321, 5.442], [6.397, 2.028, 10.4], [10.246, 2.674, 7.984], [9.382, 0.915, 13.331], [6.013, 2.256, 8.818], [1.695, 1.633, 16.153], [3.163, 4.462, 7.224], [10.059, 2.81, 9.619], [2.365, 4.686, 12.17], [6.172, 9.637, 11.761], [3.552, 1.296, 5.903], [1.809, 5.321, 6.921], [0.447, 0.559, 12.712], [9.44, 5.14, 6.471], [1.423, 5.681, 8.474], [2.34, 0.419, 6.537], [2.457, 4.695, 13.812], [8.935, 7.883, 5.802], [7.305, 10.165, 7.388], [1.791, 10.057, 10.532], [9.566, 2.084, 14.454], [4.047, 4.688, 8.616], [1.264, 8.144, 6.302], [5.156, 1.198, 7.921], [0.493, 4.634, 6.201], [6.195, 7.888, 9.794], [7.621, 2.542, 11.4], [8.676, 3.228, 10.33], [9.471, 5.82, 7.948], [0.996, 1.225, 6.131], [10.416, 8.448, 5.398], [9.584, 5.628, 12.06], [2.024, 6.709, 6.055], [6.22, 2.295, 5.793], [6.49, 9.203, 6.34], [7.465, 2.416, 8.109], [5.609, 8.139, 7.196], [10.158, 7.217, 10.057], [2.268, 9.375, 6.014], [10.448, 1.338, 10.194], [5.518, 10.246, 5.605], [4.439, 5.054, 23.689], [5.649, 4.962, 20.005], [6.923, 10.303, 21.921], [8.398, 3.303, 23.308], [4.173, 3.272, 19.678], [5.651, 8.573, 19.853], [4.369, 1.216, 15.382], [1.673, 3.3, 21.922], [4.441, 8.552, 23.685], [6.92, 3.304, 21.926], [9.646, 3.312, 21.721], [4.441, 1.553, 23.686], [9.481, 4.724, 16.061], [5.808, 5.054, 22.216], [4.398, 10.305, 21.728], [5.982, 4.97, 16.144], [2.854, 6.222, 14.216], [1.673, 6.8, 21.925], [1.999, 1.548, 23.736], [9.693, 1.555, 23.674], [9.809, 1.988, 17.478], [0.56, 5.05, 22.207], [7.909, 6.584, 17.939], [7.253, 8.554, 23.737], [1.998, 5.048, 23.737], [0.257, 1.534, 20.023], [3.12, 5.055, 19.609], [5.383, 6.679, 18.058], [0.545, 3.329, 16.149], [0.563, 8.549, 22.205], [4.395, 6.805, 21.73], [7.695, 10.265, 18.278], [0.194, 6.958, 17.907], [3.029, 8.594, 20.048], [6.735, 1.585, 18.369], [2.944, 1.631, 19.454], [4.12, 10.161, 16.484], [0.563, 1.549, 22.204], [7.254, 1.552, 23.736], [2.662, 10.072, 17.93], [2.912, 8.743, 15.64], [1.19, 1.147, 18.166], [6.568, 4.969, 18.147], [1.999, 8.551, 23.736], [3.63, 3.643, 14.274], [6.922, 6.803, 21.926], [1.676, 10.3, 21.919], [9.326, 6.741, 16.356], [5.479, 8.719, 16.608], [1.042, 3.348, 18.273], [9.692, 5.055, 23.682], [9.821, 3.216, 19.524], [9.693, 8.551, 23.677], [8.399, 6.801, 23.309], [4.393, 3.308, 21.731], [9.646, 6.804, 21.72], [7.251, 5.053, 23.739], [3.144, 3.299, 23.315], [8.399, 10.301, 23.306], [5.81, 1.552, 22.214], [9.649, 10.304, 21.72], [3.146, 10.299, 23.312], [0.162, 9.959, 17.531], [6.814, 8.404, 18.046], [5.559, 1.646, 20.135], [4.104, 6.975, 19.627], [3.145, 6.799, 23.315], [5.811, 8.553, 22.214], [3.964, 10.323, 19.714], [1.005, 3.984, 14.171], [0.213, 4.941, 20.01], [1.417, 8.421, 17.14], [4.558, 6.765, 15.84], [5.652, 2.982, 15.254], [8.498, 6.535, 14.432], [1.93, 8.173, 13.692], [7.852, 3.37, 18.883], [7.343, 3.502, 12.68], [8.89, 0.276, 16.361], [1.506, 5.415, 18.393], [1.84, 4.827, 16.524], [8.103, 8.504, 16.171], [5.8, 7.676, 14.239], [3.474, 9.792, 12.823], [7.057, 1.715, 16.395], [9.104, 4.467, 13.708], [2.825, 7.057, 17.901], [8.75, 10.129, 14.104], [7.589, 8.231, 14.079], [5.117, 0.274, 18.114], [0.411, 7.853, 15.484], [2.934, 1.556, 13.803], [5.278, 3.192, 17.965]]}, "structure_after_r2SCAN": {"cell_angstrom": [10.5, 10.5, 29.0], "elements": "O Si O O Si Si O O O O O Si O Si O Si O O Si O O O O Si Si O Si O Si O Si O O O Si Si O O Si O O O Si O Si O Si Si Si O O O Si Si O O O Si O O O O O O O Si O O O O O O O O O Hf Hf O O O O O O O O Hf O O O O O O O Hf O O O O O O Hf Hf O O O O Hf O Hf Hf O O O Hf Hf O O O O Hf O O O Hf O Hf O O O Hf Hf Hf O Hf O Hf O Hf Hf Hf Hf O O Hf Sm Sm O Sm O O Sm Zr O O O O O Sm O O Zr O O Sm O", "tags": "100000110010011000101101101111001010101110010001001100001110001000001010212211122222122112221212211112211111122111121221112122222222221111221111111111111111111111111", "positions_angstrom": [[8.238, 9.53, 9.697], [5.124, 1.172, 6.283], [5.323, 3.706, 8.621], [8.865, 1.651, 5.986], [7.66, 2.62, 6.505], [10.136, 1.412, 6.956], [8.442, 1.14, 11.949], [4.227, 0.367, 10.353], [8.237, 4.099, 6.252], [4.528, 6.225, 8.627], [0.121, 7.901, 12.495], [8.641, 9.618, 8.113], [7.549, 8.554, 5.261], [4.794, 0.075, 11.896], [2.13, 2.084, 11.415], [0.167, 6.698, 8.647], [8.772, 8.165, 7.411], [3.753, 8.69, 9.088], [3.097, 10.11, 9.472], [9.89, 0.076, 7.834], [0.643, 3.817, 10.194], [5.072, 1.418, 12.723], [0.75, 8.021, 7.851], [9.656, 7.082, 11.55], [1.09, 0.794, 11.135], [2.434, 0.303, 8.147], [7.167, 8.79, 10.688], [8.116, 7.879, 11.707], [2.089, 3.684, 10.873], [3.233, 4.051, 9.837], [5.025, 7.752, 8.671], [9.002, 6.321, 5.442], [6.392, 1.975, 10.373], [10.246, 2.674, 7.984], [9.408, 0.775, 13.196], [6.013, 2.256, 8.818], [1.749, 1.41, 15.881], [3.163, 4.462, 7.224], [10.056, 2.782, 9.611], [2.339, 4.704, 12.07], [6.194, 9.671, 11.661], [3.552, 1.296, 5.903], [1.809, 5.321, 6.921], [0.476, 0.454, 12.616], [9.44, 5.14, 6.471], [1.423, 5.681, 8.474], [2.34, 0.419, 6.537], [2.559, 4.602, 13.7], [8.935, 7.883, 5.802], [7.305, 10.165, 7.388], [1.822, 10.008, 10.504], [9.604, 1.943, 14.301], [4.047, 4.688, 8.616], [1.264, 8.144, 6.302], [5.156, 1.198, 7.921], [0.493, 4.634, 6.201], [6.206, 7.87, 9.766], [7.622, 2.429, 11.356], [8.672, 3.177, 10.333], [9.471, 5.82, 7.948], [0.996, 1.225, 6.131], [10.416, 8.448, 5.398], [9.495, 5.54, 11.846], [2.024, 6.709, 6.055], [6.22, 2.295, 5.793], [6.49, 9.203, 6.34], [7.465, 2.416, 8.109], [5.609, 8.139, 7.196], [10.153, 7.277, 10.019], [2.268, 9.375, 6.014], [10.464, 1.308, 10.146], [5.518, 10.246, 5.605], [4.715, 4.844, 23.454], [5.905, 4.781, 19.78], [7.199, 10.093, 21.686], [8.674, 3.094, 23.073], [4.442, 3.082, 19.474], [5.9, 8.359, 19.629], [4.508, 1.111, 15.262], [1.949, 3.09, 21.687], [4.717, 8.342, 23.45], [7.196, 3.095, 21.69], [9.921, 3.102, 21.486], [4.717, 1.343, 23.451], [9.713, 4.595, 15.959], [6.084, 4.844, 21.98], [4.674, 10.096, 21.493], [6.301, 4.686, 15.886], [2.869, 6.135, 14.095], [1.949, 6.59, 21.689], [2.275, 1.338, 23.501], [9.969, 1.346, 23.439], [10.051, 1.873, 17.372], [0.836, 4.841, 21.972], [8.162, 6.415, 17.766], [7.529, 8.345, 23.502], [2.274, 4.838, 23.502], [0.534, 1.357, 19.818], [3.377, 4.858, 19.386], [5.653, 6.452, 17.815], [0.698, 3.174, 16.042], [0.839, 8.34, 21.97], [4.67, 6.596, 21.495], [7.95, 10.08, 18.103], [0.485, 6.808, 17.749], [3.289, 8.383, 19.754], [6.972, 1.407, 18.118], [3.223, 1.429, 19.262], [4.426, 9.97, 16.246], [0.839, 1.34, 21.969], [7.53, 1.343, 23.5], [2.972, 9.947, 17.688], [3.122, 8.626, 15.467], [1.491, 0.98, 18.039], [6.83, 4.74, 17.888], [2.275, 8.342, 23.501], [3.807, 3.631, 14.066], [7.198, 6.593, 21.691], [1.952, 10.091, 21.684], [9.579, 6.626, 16.259], [5.77, 8.502, 16.318], [1.355, 3.156, 18.073], [9.968, 4.846, 23.446], [10.065, 3.029, 19.316], [9.969, 8.342, 23.442], [8.675, 6.592, 23.074], [4.669, 3.099, 21.496], [9.922, 6.595, 21.485], [7.527, 4.843, 23.504], [3.42, 3.09, 23.08], [8.675, 10.092, 23.071], [6.086, 1.343, 21.979], [9.925, 10.094, 21.485], [3.421, 10.09, 23.077], [0.46, 9.793, 17.54], [7.047, 8.227, 17.834], [5.82, 1.419, 19.904], [4.392, 6.748, 19.397], [3.421, 6.59, 23.08], [6.087, 8.344, 21.979], [4.257, 10.112, 19.488], [1.186, 3.717, 14.026], [0.474, 4.749, 19.767], [1.718, 8.293, 17.019], [4.75, 6.443, 15.617], [5.985, 2.703, 14.649], [8.73, 6.407, 14.345], [2.021, 8.139, 13.52], [8.104, 3.192, 18.651], [7.319, 3.324, 12.674], [9.204, 0.068, 16.211], [1.777, 5.236, 18.187], [2.057, 4.647, 16.294], [8.345, 8.333, 16.048], [5.976, 7.4, 13.949], [3.556, 9.871, 12.74], [7.275, 1.464, 16.152], [9.231, 4.334, 13.599], [3.111, 6.841, 17.648], [8.789, 9.974, 13.919], [7.736, 8.054, 14.009], [5.42, 0.017, 17.89], [0.582, 7.875, 15.392], [2.87, 1.521, 13.825], [5.541, 3.008, 17.81]]}, "notes_on_the_results": {"known_limit": "Where our DFT code holds a lanthanide's 4f shell in the core, it uses pslibrary's PAW files with an added f projector. That projector was set by agreement with VASP, so a repeat in VASP isn't wholly independent. "}, "run_times": ["melt and quench of 2 cells with the learned potential PET-MAD, 64 runs (165 atoms): 2,221 to 6,675 s each on 4 vCPUs (AMD EPYC, Intel Xeon).", "r²SCAN relaxation in our DFT code, 128 runs (165 atoms): 161 to 1,222 s each on 16 vCPUs (AMD EPYC, Intel Xeon).", "HSE06 single point in our DFT code, 4 runs (165 atoms): 526 to 1,057 s each on 16 vCPUs (AMD EPYC, Intel Xeon)."]}